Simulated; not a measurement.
{"formula": "CaY2Zn2", "space_group": "P4/mbm", "property": "relaxed structure and formation energy", "method": {"name": "r²SCAN", "program": "dft", "known_error": "On alloys and other crystals with few anions or none in our tests, it missed measured formation enthalpies by 0.05 eV per atom and volumes by 1.5% on average. Its competing phases and elements may have used any of our builds. Put on one zero, their energies agreed within 0.13 meV per atom in nine of ten, but about one magnetic run in fifty ended in another state."}, "notes": ["A learned potential took the relaxation's first steps, and DFT finished it. No distortion of lower symmetry was looked for, except any that an order of spins or orbitals brings, so the crystal may be unstable against one.", "The hull is built from a list of measured and predicted phases of these elements, in the same method. Most of those were relaxed by a learned potential and then loosely by DFT, which in a few left the potential's cell as it was.", "In our tests the cohesive energies of 22 transition metals missed by 0.4 eV per atom on average, and a compound carries its elements' errors in proportion.", "The states at the Fermi level are averaged over about 0.1 eV.", "The formation energy is relative to fcc Ca, hcp Y (ferromagnetic in r²SCAN, unlike the real metal; the moments lower that metal by about 40 meV per Y atom) and hcp Zn.", "Our list of phases has no other structure of this formula, so none was compared."], "caution": "Some of these results are doubtful; see the notes after them.", "structure": {"cell": {"a": 8.229, "c": 3.846}, "sites": [["Ca", "2a", 0, 0, 0], ["Y", "4h", 0.1635, 0.6635, 0.5], ["Zn", "4g", 0.3718, 0.8718, 0]], "relaxed_in": "r²SCAN", "before_relaxation": {"source": "a calculated one from the Alexandria database", "space_group": "P4/mbm", "cell": {"a": 8.334, "c": 3.781}, "sites": [["Ca", "2a", 0, 0, 0], ["Y", "4h", 0.1604, 0.6604, 0.5], ["Zn", "4g", 0.3674, 0.8674, 0]]}}, "values": {"formation_energy_eV_per_atom": -0.229, "energy_above_hull_meV_per_atom": 79, "cohesive_energy_eV_per_atom": 2.88, "band_gap_eV": 0.0, "states_at_fermi_level_per_eV_per_atom": 0.84, "unenhanced_sommerfeld_coefficient_mJ_per_K2_per_mol_of_atoms": 1.99, "density_g_per_cm3": 4.45, "volume_Å3_per_atom": 26.05, "magnetic_order": "antiferromagnetic", "kind_of_order_is_decided_in_this_method": true, "net_moment_μB_per_formula_unit": 0.0, "dimensions_of_bonding": 3, "is_polar": false, "nearest_neighbours_Å": {"Zn–Zn": 2.98, "Y–Zn": 3.09, "Ca–Zn": 3.24}, "neighbours": {"Ca": "4 Zn at 3.24 Å, 8 Y at 3.63 Å and 2 Ca at 3.85 Å", "Y": "6 Zn at 3.09 Å and 4 Ca at 3.63 Å", "Zn": "1 Zn at 2.98 Å, 6 Y at 3.09 Å and 2 Ca at 3.24 Å"}, "shortest_distances_of_other_pairs_Å": {"Y–Y": 3.81}, "lowest_mixture_of_other_formulas": [{"formula": "YZn", "space_group": "Pm-3m", "share_of_atoms": 0.8, "formation_energy_eV_per_atom": -0.385, "structure_is_from": "the Materials Project"}, {"formula": "Ca", "share_of_atoms": 0.2}], "energy_above_that_mixture_meV_per_atom": 79}, "notes_on_the_results": {"notes": ["DFT often gives a metal weak moments that the real one lacks, so this one's may not be real.", "In its magnetic order, a distortion strains the crystal by up to 0.3%, which is averaged out in the structure that is given."]}, "run_times": {"relaxation_and_ground_state": ["The learned potential PET-MAD, first guess at the structure, which DFT may not use (10 atoms): 13 s on 4 vCPUs (AMD EPYC).", "r²SCAN single point, 9 runs (10 atoms): from 14 s (126 k-points, light settings) to 86 s (126 k-points, spin-polarised, light settings) on 4 vCPUs (Intel Xeon), summing to 6.2 min.", "r²SCAN single point, 5 runs (spin-polarised): from 16 s (20 atoms, 72 k-points, light settings) to 84 s (10 atoms, 350 k-points) on 16 vCPUs (Intel Xeon), summing to 2.8 min.", "r²SCAN relaxation, 3 runs (10 atoms): from 8 s (160 k-points, 4 steps) to 3.2 min (350 k-points, spin-polarised, 6 steps) on 16 vCPUs (Intel Xeon), summing to 3.8 min.", "r²SCAN single point with band energies (10 atoms, 350 k-points, bands at 177 k-points, spin-polarised): 1.7 min on 16 vCPUs (Intel Xeon).", "Together these used 2.6 vCPU-hours."]}}